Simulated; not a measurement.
{"formula": "Mn2NbAl", "space_group": "Fm-3m", "property": "magnetocrystalline anisotropy and orbital moments", "method": {"name": "r²SCAN with spin–orbit coupling, by second variation with a local stand-in for r²SCAN's exchange–correlation kernel in the spins' response", "program": "dft", "known_error": "We haven't tested its orbital moments against measurements."}, "notes": ["Orbital moments are means over a site's atoms, within atomic spheres, in second variation, and positive where parallel to the atom's spin.", "The finest k-mesh has 729 points, with 46 empty bands and a smearing of 0.1 eV.", "The remaining notes are on the crystal's structure and ground state.", "r²SCAN can give a metal moments that are too large, or that the real one lacks, and can choose the wrong order.", "r²SCAN's large moments on Mn made several metals' volumes over 5% too large in our tests."], "structure": {"cell": {"a": 6.22}, "sites": [["Mn", "8c", 0.25, 0.25, 0.25], ["Nb", "4a", 0, 0, 0], ["Al", "4b", 0.5, 0.5, 0.5]], "relaxed_in": "r²SCAN", "starting_structure": "a calculated one from the Open Quantum Materials Database"}, "values": {"anisotropy_constant_MJ_per_m3": null, "spin_magnetisation_T": 1.02, "orbital_moments_μB": {"spins along a": {"Nb": -0.018}}}, "ground_state": {"method": "r²SCAN", "program": "dft", "energy_above_hull_meV_per_atom": 0, "magnetic_order": "ferrimagnetic"}, "notes_on_the_results": {"notes": ["Spin–orbit coupling is added to the collinear state by second variation. In r²SCAN the spin moments within atomic spheres are Mn 3.32, Nb −0.98, Al −0.08 μB.", "The crystal and its order are cubic, so to second order in the coupling no direction is favoured. The fourth-order constant that is left isn't calculated. In a metal it is usually some hundredths of a MJ/m³, but can be much more where an atom has a large orbital moment."]}, "run_times": {"this_property": ["r²SCAN single point with force-theorem magnetic anisotropy (4 atoms, 9×9×9 k-mesh, spin-polarised): 14 s on 4 vCPUs (AMD EPYC)."]}}